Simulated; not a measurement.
{"formula": "NbCrAlC", "space_group": "P6_3mc", "property": "Bader charges", "method": {"name": "r²SCAN, with Bader's analysis of the density", "program": "our DFT code", "known_error": "In our tests on over 100 crystals, our DFT code's and VASP's mean charges of an element differed by 0.01 e in the median, and by about 0.3 e at most, in perchlorates, where our DFT code's match a calculation with all the electrons."}, "notes": ["A Bader charge is not an oxidation state: in a salt it's usually smaller, and in an alloy it also counts how the atoms share the space.", "Our own script averages the atoms' charges, and gives any maximum of the density on a bond between two like atoms of a non-metal or metalloid to those atoms.", "Electrons between the atoms, as in an electride, count as an atom's unless the density has a maximum there.", "The remaining notes are on the crystal's structure and ground state.", "r²SCAN puts the magnetic metals Cr, Fe and Co too low in energy beside many of their compounds, so one that has been made can seem unstable, most of all where that element is among its competing phases.", "r²SCAN can give a metal moments that are too large, or that the real one lacks, and can choose the wrong order."], "caution": "The crystal's structure or ground state is in some doubt; see the notes after the results.", "structure": {"cell": {"a": 3.013, "c": 13.493}, "sites": [["Nb", "2b", "1/3", "2/3", 0], ["Cr", "2b", "1/3", "2/3", 0.3278], ["Al", "2b", "1/3", "2/3", 0.6688], ["C", "2a", 0, 0, 0.4009]], "relaxed_in": "r²SCAN", "starting_structure": "a calculated one from the Open Quantum Materials Database"}, "values": {"mean_charges_e": {"Nb": 0.98, "Cr": 0.82, "Al": -0.12, "C": -1.68}, "mean_basin_volumes_Å3": {"Nb": 14.4, "Cr": 11.1, "Al": 17.1, "C": 10.5}}, "ground_state": {"method": "r²SCAN", "program": "our DFT code", "energy_above_hull_meV_per_atom": 135, "magnetic_order": "antiferromagnetic"}, "notes_on_the_results": {"notes": ["The remaining notes are on the crystal's structure and ground state.", "A non-collinear magnetic order, of which none was calculated, is likely to be lower.", "In its magnetic order, a distortion shifts atoms by up to 0.03 Å, which is averaged out in the structure that is given."]}, "run_times": {"this_property": ["Our DFT code, r²SCAN single point with Bader charges (32 atoms, 256 k-points, spin-polarised): 3.8 min on 16 vCPUs (Intel Xeon)."]}}